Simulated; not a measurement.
{"formula": "Li4RhSbO6", "space_group": "C2", "property": "spin–orbit splittings at the band edges", "method": {"name": "r²SCAN with spin–orbit coupling", "program": "dft", "known_error": "In our tests on 11 semiconductors with no atom heavier than tellurium, r²SCAN's split-off energies were typically 5% under the measured ones (in Carrier and Wei, arXiv:cond-mat/0403409), while its gaps are usually too narrow, and its spin splittings have had only one test against measurement (Sakano et al., arXiv:1205.3005)."}, "notes": ["The bands, and so the gap, were made self-consistent with spin–orbit coupling, with no atom moved.", "Coordinates of k are in the reciprocal axes of the conventional cell.", "The remaining notes are on the crystal's structure and ground state.", "In our tests on compounds of Rh, Ir, Pd, Pt or Au with oxygen or a halogen, the gap in r²SCAN was typically 30 to 50% narrower than HSE06's, which may itself be too wide."], "values": {"r²SCAN_gap_without_the_coupling_eV": 2.64, "r²SCAN_gap_with_the_coupling_eV": 2.62, "valence_top_at": "near k = (0.04, 1, 0.02)", "conduction_bottom_at": "near k = (0.39, 0.01, −0.3)", "valence_spin_splitting_meV": 15, "valence_spin_splitting_coefficient_α_eV_Å": 0.12, "conduction_spin_splitting_meV": 16}, "structure": {"cell": {"a": 5.179, "b": 8.983, "c": 5.114, "beta": 109.58}, "sites": [["Li", "2a", 0, 0, 0], ["Li", "2a", 0, 0.32, 0], ["Li", "2a", 0, 0.6794, 0], ["Li", "2b", 0, 0.1633, 0.5], ["Rh", "2b", 0, 0.831, 0.5], ["Sb", "2b", 0, 0.4978, 0.5], ["O", "4c", 0.2289, 0.6594, 0.736], ["O", "4c", 0.2428, 0.4917, 0.2696], ["O", "4c", 0.2452, 0.341, 0.7341]], "relaxed_in": "r²SCAN", "starting_structure": "a calculated one from the Open Quantum Materials Database"}, "ground_state": {"method": "r²SCAN", "program": "dft", "energy_above_hull_meV_per_atom": 0, "magnetic_order": "none"}, "notes_on_the_results": {"notes": ["Without the coupling, neither edge is a threefold level that lies clear of the other bands, so no split-off energy is given.", "Spins at the valence edge: the band's two branches lie 15 meV apart. The edge lies 0.068 Å⁻¹ from the zone-boundary point k = (0, 1, 0), where time reversal makes them meet, and 2.5 meV higher than the band there. Near that point they part by 2αk, with a linear coefficient α of 0.12 eV Å roughly along [3 0 1], 0.06 roughly along [0 0 1], and next to nothing at right angles to both. The spins mix Rashba's pattern with a radial one. Their component along any one axis makes up at most 76% of their squared length, with each direction of k weighted by its splitting squared. Rashba's pattern makes up 76% of the spins' squared length, with the same weights.", "Spins at the conduction edge: the band's two branches lie 16 meV apart, with their spins roughly along [1 0 1]. The edge is a valley away from the k-points at which time reversal makes them meet, so it has no linear coefficient."]}, "run_times": {"this_property": ["r²SCAN+SOC single point with band energies (12 atoms, 100 k-points, with a search for the band edges over many further k-points): 25 s on 16 vCPUs (Intel Xeon)."]}}